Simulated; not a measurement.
{"property": "capture of carriers at a defect's level", "host": "wurtzite GaN", "formula": "GaN", "space_group": "P6_3mc", "defect": "Sn on a site of Ga next to a vacancy of Ga", "symbol": "Sn_Ga–v_Ga", "level": "(+1/0)", "series": ["Capture at the levels of Sn_Ga–v_Ga in wurtzite GaN", "Capture at the (+1/0) level of Sn_Ga in wurtzite GaN, alone and with a neighbouring defect", "Capture at the (+1/0) level of v_Ga in wurtzite GaN, alone and with a neighbouring defect"], "method": "Every value is calculated by DFT, and not measured, in our plane-wave PAW DFT code. Each is under its method's name: the screened hybrid HSE06; DD-r²SCAN, which is r²SCAN with a share of 1/ε∞ = 0.184 of unscreened exact exchange; the middle-range hybrid HISS; or plain r²SCAN, whose gap is too narrow. The cell has 156 sites, on r²SCAN's lattice, with one mean-value k-point and smooth cutoffs centred on 480 eV (HSE06 and HISS) and 510 eV (DD-r²SCAN and r²SCAN). Each charge's start came from a search of many sites, shapes and spins in r²SCAN and HSE06, on an earlier build. HSE06 relaxed those starts. To find two states that a downhill path joins, one charge's structure is then given the other charge and relaxed. Each method relaxed both states at those spins, and followed each along the line through the minima, with closed shells kept unpolarised. Lower electronic states were searched for at both minima's structures, and not at the other points. The points take a looser SCF tolerance than the default, which moved a test's energy by under 0.2 meV. Where the carrier leaves its orbital on the defect, the difference of the two curves is extended as a straight line. Levels have Kumagai and Oba's correction (Phys. Rev. B 89, 195205), and count from that method's own band edges. The ions beyond the cell are added, as a second vibration that a point charge displaces, to the relaxation energies, Huang–Rhys factors, light, barriers and cross-sections. Cross-sections follow Alkauskas, Yan and Van de Walle (Phys. Rev. B 90, 075202), on each method's anharmonic curves. All take HSE06's electron–phonon coupling with the bands within 26 meV of the edge, uncorrected for the cell's charge, and a point charge's Sommerfeld factor at HSE06's harmonic mean mass. That analysis is by our own code. There is no spin–orbit coupling, dispersion term, vibrational entropy or narrowing of the gap by vibrations.", "lab_check": {"result": "This kind missed most of the marks that were set before it was compared with measurements. Only its levels passed. The figures are HSE06's, mostly for Si, Ge and GaN, and no gate oxide or silicon nitride was checked.", "levels": "Passed in HSE06 and DD-r²SCAN, and missed in the other two. 55 of 57 were found, and missed by 0.13 eV on average (10% of the gap), and by up to 0.67. DD-r²SCAN's missed by 0.13, HISS's by 0.18 and r²SCAN's by 0.28. Differences within a host missed by 0.14 eV, which is 90% of their mean size, though those over 0.2 eV had the right sign in 93% of pairs. The only three in oxides (Ga₂O₃ and ZnO) were all about 0.4 eV too shallow (34 to 71% of their depth). HSE06's gaps of GaN and AlN are 8% too narrow, and the other hybrids' 5 to 16% too wide. Oxides' gaps may be further off.", "relaxation_energies": "Missed. 20 were too large by 0.17 eV on average (53% of the measured mean), as an offset and not a factor, and the other hybrids' were larger still. In GaN about 0.07 eV of that comes from how the measured ones are defined. Changes within a host were good to 28%, and those over 0.1 eV had the right sign in 96% of pairs. Ten phonon energies were 37% too low, largely as they leave out the ions beyond the cell.", "light": "Missed. All 16 energies were too low, by 0.45 eV on average (17%; DD-r²SCAN's missed by 12% and HISS's by 11%) and by up to 1.3 in ZnO, though changes over 0.2 eV within a host all had the right sign. Ten widths in GaN were within 11% on average, but their order was unreliable.", "cross_sections": "Missed badly. 30 of 44 got a value. The 16 that release under three times their relaxation energy were off by a median factor of 10, and by up to 10⁵. The other 14 were off by a median factor of about 6,000, and by up to 10¹⁰ or more, nearly all too low, as were all 7 at attractive centres.", "barriers": "Missed. The cross-sections' own had a value for only 11, which missed by 0.02 eV on average, or as much as their size. Of the 16 classical barriers on the curves, 8 were under 0.1 eV, and the rest were 0.12 to 2.3 eV. So a high barrier or a small cross-section here doesn't show that the real capture is slow."}, "known_error": "A random sample, of 69 levels of 25 defects, was repeated in HSE06 in a cell about twice as large, at one k-point. In gaps over 2 eV the levels moved by 0.3% of the gap on average, the relaxation energies by 1.5% of their mean and the barriers by 5% of theirs. In narrower gaps those were 1.3%, 7% and 27%, the last mostly in a few cases. Cross-sections typically moved under twofold, but at worst by over 10⁵ (in Ge). By the later, fuller set of those repeats, about one in nine distances between the minima, and one in seven Huang–Rhys factors, moved by 10% or more. Searching 26 crossings in all coordinates changed their barriers by about 20% of their mean, and lowered 5 by over 0.1 eV. In a small cell, VASP's HSE06 repeated 172 sums of the two relaxation energies to 0.3% of their mean in the wider gaps, and to 0.5% in the narrower. In one more it ended in another electronic state, and was 55% higher. A barrier that rests on an extended curve is rough. Searching 61 defects again, with three times the random moves, found a lower state at 7 of their 183 stable charges (4%).", "definitions": "Q is the mass-weighted distance along the straight line from the higher charge's minimum (x = 0) to the lower's (x = 1). A charge's relaxation energy is its energy at the other's structure above its own minimum. Its phonon energy is from the cell's curvature along Q about that minimum, and its Huang–Rhys factor counts the phonons in its relaxation. A barrier on the curves is the least classical energy at which the two states meet, with the carrier at its band's edge. Tunnelling or a crossing off the line can make a real activation energy far lower, and a repulsive centre's field adds to it. Marcus's is (released − λ)²/4λ, for the mean relaxation energy λ, where the two are within twofold. A capture is inverted if it releases more than the final charge's relaxation energy. Light's energies are vertical ones, between the level and that band's edge. They're given where they lie in the gap and both charges keep the carrier on the defect, and don't show that it glows. A width is at half height, for a Gaussian. It takes one vibration along the line for all those in the cell, and so is narrower than they would give wherever soft and stiff ones both take part. A cross-section is for direct capture by many phonons alone, into one final structure, and is the coefficient over √(3kT/m), with the density-of-states mass. It leaves out capture through excited or hydrogen-like states, other vibrations, Auger capture and light, so a real one can be far larger. The carrier is taken to be in its band, though many oxides trap holes by themselves. A host's atom between the sites, with an empty site beside it, has sometimes just swung aside by about 1 Å, with its bonds whole. A small v is a vacancy.", "notes_with_values_in_HSE06_unless_they_name_another_method": ["Some of these results are doubtful; see the notes after them."], "band_gap_eV": {"HSE06": 3.21, "DD-r²SCAN": 3.69, "HISS": 4.06, "r²SCAN": 2.36}, "level_above_valence_band_eV": {"HSE06": 0.89, "DD-r²SCAN": 1.18, "HISS": 1.34, "r²SCAN": 0.38}, "distance_between_the_minima_u½Å": {"HSE06": 1.97, "DD-r²SCAN": 1.98, "HISS": 2.01, "r²SCAN": 1.65}, "longest_move_of_an_atom_Å": {"HSE06": 0.15, "DD-r²SCAN": 0.14, "HISS": 0.13, "r²SCAN": 0.12}, "part_of_each_relaxation_energy_from_ions_beyond_the_cell_eV": 0.14, "states": [{"charge": 1, "net_spin_μB": 3, "structure_in_HSE06": "One Sn lies on a 4-fold site of Ga, with 4 N at 1.99 to 2.08 Å. A 4-fold site of Ga is empty, 3.09 Å from the Sn.", "relaxation_energy_eV": {"HSE06": 0.59, "DD-r²SCAN": 0.64, "HISS": 0.73, "r²SCAN": 0.41}, "phonon_energy_meV": {"HSE06": 32, "DD-r²SCAN": 33, "HISS": 35, "r²SCAN": 30}, "Huang_Rhys_factor": {"HSE06": 16.0, "DD-r²SCAN": 17.0, "HISS": 18.0, "r²SCAN": 10.0}}, {"charge": 0, "net_spin_μB": 2, "structure_in_HSE06": "One Sn lies on a 4-fold site of Ga, with 4 N at 1.98 to 2.11 Å. A 4-fold site of Ga is empty, 3.03 Å from the Sn.", "relaxation_energy_eV": {"HSE06": 0.57, "DD-r²SCAN": 0.64, "HISS": 0.75, "r²SCAN": 0.38}, "phonon_energy_meV": {"HSE06": 33, "DD-r²SCAN": 34, "HISS": 36, "r²SCAN": 30}, "Huang_Rhys_factor": {"HSE06": 15.0, "DD-r²SCAN": 16.0, "HISS": 18.0, "r²SCAN": 9.6}}], "electron_capture": {"reaction": "Sn_Ga–v_Ga(+1) + e⁻ → Sn_Ga–v_Ga(0)", "centre": "attractive", "energy_released_eV": {"HSE06": 2.33, "DD-r²SCAN": 2.51, "HISS": 2.72, "r²SCAN": 1.98}, "barrier_rests_on_an_extended_curve_in": "HSE06, DD-r²SCAN and HISS", "barrier_on_the_curves_eV": {"r²SCAN": "not found, as too few points count"}, "Marcus's_barrier_eV": {"HSE06": 1.31, "DD-r²SCAN": 1.37, "HISS": 1.32, "r²SCAN": 1.58}, "emitted_light_eV": {"HSE06": 1.75, "DD-r²SCAN": 1.87, "HISS": 1.97, "r²SCAN": 1.6}, "its_width_at_0_K_eV": {"HSE06": 0.34, "DD-r²SCAN": 0.38, "HISS": 0.43, "r²SCAN": 0.31}, "absorbed_light_that_frees_the_carrier_eV": {"HSE06": 2.92, "DD-r²SCAN": 3.14, "HISS": 3.45}, "doubts_on_the_cross_section": "In HSE06 the capture releases over three times its relaxation energy, where one vibration gives far too little, and other routes usually take over. An attractive centre often captures much faster through its hydrogen-like states.", "direct_multiphonon_cross_section_at_300_K_cm²": {"HSE06": "under 1e-24", "DD-r²SCAN": "under 1e-24", "HISS": "under 1e-24"}, "in_HSE06": {"coupling_eV_per_u½Å": 0.0029, "coupling_taken_at": "Sn_Ga–v_Ga(0)", "Sommerfeld_factor_at_300_K": 7.4}}, "hole_capture": {"reaction": "Sn_Ga–v_Ga(0) + h⁺ → Sn_Ga–v_Ga(+1)", "centre": "neutral", "energy_released_eV": {"HSE06": 0.89, "DD-r²SCAN": 1.18, "HISS": 1.34, "r²SCAN": 0.38}, "barrier_rests_on_an_extended_curve_in": "HSE06, DD-r²SCAN and HISS", "barrier_on_the_curves_eV": {"HSE06": 0.04, "r²SCAN": 0.0}, "Marcus's_barrier_eV": {"HSE06": 0.04, "DD-r²SCAN": 0.12, "HISS": 0.12, "r²SCAN": 0.0}, "emitted_light_eV": {"HSE06": 0.29, "DD-r²SCAN": 0.55, "HISS": 0.61}, "its_width_at_0_K_eV": {"DD-r²SCAN": 0.39, "HISS": 0.43}, "absorbed_light_that_frees_the_carrier_eV": {"HSE06": 1.46, "DD-r²SCAN": 1.82, "HISS": 2.09, "r²SCAN": 0.77}, "doubts_on_the_cross_section": "With the coupling at Sn_Ga–v_Ga(0) instead, HSE06 gives 2.6e-16 cm².", "direct_multiphonon_cross_section_at_300_K_cm²": {"HSE06": 3.3e-15, "DD-r²SCAN": 4.2e-16, "HISS": 3.5e-16, "r²SCAN": 7.1e-15}, "its_range_among_the_hybrids_in_decades": 1.0, "in_HSE06": {"coupling_eV_per_u½Å": 0.025, "coupling_taken_at": "Sn_Ga–v_Ga(+1)", "Sommerfeld_factor_at_300_K": 1.0, "coefficient_at_300_K_cm³_per_s": 3.3e-08, "cross_section_cm²": {"150 K": 3.6e-15, "450 K": 3.2e-15}, "its_activation_energy_near_300_K_eV": 0.0}}, "agreement_between_methods": {"the_level_lies": {"in the gap's lower half": "HSE06, DD-r²SCAN, HISS and r²SCAN"}, "the_lower_barrier_on_the_curves_is": {"the hole's": "HSE06, DD-r²SCAN and HISS"}, "the_electron's_capture_is": {"inverted": "HSE06, DD-r²SCAN, HISS and r²SCAN"}, "the_hole's_capture_is": {"inverted": "HSE06, DD-r²SCAN and HISS", "not inverted": "r²SCAN"}, "range_of_λ_among_the_hybrids_as_percent_of_its_mean": 24}, "atoms_in_HSE06": {"orbital_that_takes_the_carrier": "By Löwdin's projections at x = 0.5 and one k-point, which can make like atoms differ, it has 62% on N7 (mostly p) and 8% on N1 (mostly p), and 4% on the half of the atoms that is furthest from the defect.", "bonds_and_near_distances_that_change_most_Å_from_+1_to_0": ["N7–N5 3.626 → 3.515", "N6–N7 3.628 → 3.517", "Ga2–N7 1.955 → 1.882", "N7–Ga1 1.934 → 1.868", "N7–Ga3 1.934 → 1.869", "N1–N7 3.452 → 3.394", "N8–Ga2 1.929 → 1.967", "Ga1–N2 1.950 → 1.987", "Ga3–N3 1.951 → 1.988"], "shortest_distances_between_a_vacancy's_neighbours_Å": ["N–N 3.35 → 3.39 (3.18 in the perfect crystal)", "N–N 3.35 → 3.40 (3.18 in the perfect crystal)", "N–N 3.45 → 3.39 (3.18 in the perfect crystal)", "N–N 3.63 → 3.51 (3.18 in the perfect crystal)", "N–N 3.63 → 3.52 (3.18 in the perfect crystal)", "N–N 3.62 → 3.63 (3.18 in the perfect crystal)"], "columns": "atom | place at x = 0, in Å from the defect's middle | move to x = 1, in Å | moments at x = 0 and 1, in μB | Bader charges likewise", "nearest_atoms": ["Sn1 | 0.00 0.89 1.26 | 0.00 -0.02 -0.06 | 0.01 0.00 | 2.07 2.08", "N1 | 0.00 -1.01 0.68 | 0.00 -0.04 0.06 | 0.09 0.03 | -1.58 -1.60", "N2 | -1.67 1.91 0.66 | 0.00 0.00 -0.01 | 0.00 0.00 | -1.67 -1.67", "N3 | 1.67 1.91 0.67 | 0.00 0.00 -0.01 | 0.00 0.00 | -1.67 -1.67", "N4 | 0.00 0.95 3.34 | 0.00 0.00 -0.03 | 0.00 0.00 | -1.67 -1.68", "N5 | -1.81 -1.93 -1.98 | 0.00 0.00 0.00 | 0.76 0.76 | -1.21 -1.21", "N6 | 1.81 -1.93 -1.98 | 0.00 0.00 -0.01 | 0.76 0.76 | -1.21 -1.21", "N7 | 0.00 1.21 -1.96 | 0.00 -0.14 0.06 | 0.76 0.04 | -1.22 -1.65", "Ga2 | 0.00 0.95 -3.90 | 0.00 0.01 0.12 | 0.03 0.00 | 1.70 1.69", "Ga3 | 1.67 1.91 -1.28 | -0.09 -0.03 -0.05 | 0.03 0.00 | 1.70 1.69", "N8 | 0.00 -0.88 -4.48 | 0.00 0.01 -0.01 | 0.02 0.01 | -1.67 -1.67"]}, "curves_in_HSE06": {"columns": "x | Q in u½Å | the cell's energy in eV above its own minimum, of Sn_Ga–v_Ga(+1) | of Sn_Ga–v_Ga(0). Brackets mark a point that the curve leaves out, as one charge's electrons are changing their state there or before it, and a dash one that wasn't obtained.", "points": ["-2.35 | -4.63 | 2.589 | –", "-1.71 | -3.37 | 1.394 | –", "-1.12 | -2.20 | 0.598 | (1.298)", "-0.55 | -1.07 | 0.143 | (0.767)", "0.00 | 0.00 | 0.000 | 0.430", "0.25 | 0.49 | 0.030 | 0.261", "0.50 | 0.98 | 0.117 | 0.121", "0.75 | 1.48 | 0.259 | 0.031", "1.00 | 1.97 | 0.448 | 0.000", "1.53 | 3.02 | (0.937) | 0.147", "2.07 | 4.08 | (1.520) | 0.605", "2.63 | 5.18 | – | 1.401", "3.21 | 6.32 | – | 2.599"]}, "host_crystal": {"primitive_cell_Å": ["3.1839 0.0000 0.0000", "-1.5920 2.7574 0.0000", "0.0000 0.0000 5.1846"], "supercell_matrix": [[3, -1, 1], [-2, -3, 2], [1, -2, -2]], "nearest_image_Å": 12.6, "means_over_directions_in_r²SCAN": {"optical_permittivity": 5.43, "static_permittivity": 9.95, "mean_longitudinal_optical_phonon_meV": 91}, "masses_of_one_band_and_valley_in_HSE06": {"electron": {"density_of_states": 0.2, "harmonic_mean": 0.2}, "hole": {"density_of_states": 1.4, "harmonic_mean": 0.51}}}, "notes_on_the_results": {"notes_with_values_in_HSE06_unless_they_name_another_method": ["In the search for starts Sn_Ga–v_Ga(+1) had another spin within 0.1 eV, so its spin is undecided.", "In r²SCAN the carrier moves to other atoms on the way to the conduction band, and the curves follow it. Its first orbital might give a lower barrier."]}, "run_times": ["HSE06 relaxation and search for lower electronic states in our DFT code, 3 runs (155 atoms): 22 to 33 s each on one H100.", "HSE06 in our DFT code: both charges' relaxations, the points of both curves, and the searches for lower electronic states (155 atoms): 185 s on one H100.", "HSE06 relaxation of the perfect supercell, and band edges in the primitive cell, in our DFT code (156 atoms): 19 s on one H200.", "HSE06 electron–phonon couplings with the band edges in our DFT code (155 atoms): 155 s on one H100.", "DD-r²SCAN in our DFT code: both charges' relaxations, the points of both curves, and the searches for lower electronic states (155 atoms): 223 s on one H100.", "DD-r²SCAN relaxation of the perfect supercell, and band edges in the primitive cell, in our DFT code (156 atoms): 17 s on one H200.", "HISS in our DFT code: both charges' relaxations, the points of both curves, and the searches for lower electronic states (155 atoms): 244 s on one H100.", "HISS relaxation of the perfect supercell, and band edges in the primitive cell, in our DFT code (156 atoms): 28 s on one H200.", "r²SCAN in our DFT code: both charges' relaxations, the points of both curves, and the searches for lower electronic states (155 atoms): 1,441 s on 32 vCPUs (AMD EPYC 9755).", "r²SCAN relaxation of the perfect supercell, and band edges in the primitive cell, in our DFT code (156 atoms): 12 s on one H200."]}